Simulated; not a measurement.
{"formula": "CsNp(PO4)2", "space_group": "P-3", "property": "relaxed structure and formation energy", "method": {"name": "r²SCAN", "program": "dft", "known_error": "On compounds of Pa to Cm in our tests, with or without rVV10, it missed over 50 measured formation enthalpies by 0.07 to 0.08 eV per atom and 147 volumes by 2.2% on average."}, "notes": ["The values with spin–orbit coupling rest on a further run, with no atom moved and the spins started along c. All the others leave it out. With Pa to Cm we haven't tested the coupling's effect on the formation energy against measurement, and it can differ much between functionals and between programs.", "The hull is built from a list of measured and predicted phases of these elements, in the same method. Most of those were relaxed by a learned potential and then loosely by DFT, which in a few left the potential's cell as it was.", "In our tests the cohesive energies of Th to Cm missed by up to 1 eV per atom.", "A label such as O1 counts that element's sites, in the structure's order.", "The formation energy is relative to bcc Cs, α-Np, black P (measured enthalpies usually start from red P or else from white P, which lies higher) and O₂ molecules.", "Our list of phases has no other structure of this formula, so none was compared.", "A partly filled 5f shell has several states in r²SCAN, and a calculation can end in one that is up to 0.1 eV per atom above the lowest, with another gap and another ranking of the magnetic orders.", "The moments on neptunium are the spins alone, without the orbital moment, which opposes the spin and is usually as large or larger. The real moments on neptunium, and their order, may be quite different, or they may vanish.", "Neptunium has no stable isotope, so this crystal is radioactive.", "With spin–orbit coupling a gap in r²SCAN is usually too narrow, so it needn't be nearer the real one than the gap without.", "r²SCAN can choose the wrong magnetic order, or give one to a crystal that really has none."], "caution": "Some of these results are doubtful; see the notes after them.", "structure": {"cell": {"a": 5.152, "c": 9.199}, "sites": [["Cs", "1a", 0, 0, 0], ["Np", "1b", 0, 0, 0.5], ["P", "2d", "1/3", "2/3", 0.2944], ["O", "2d", "1/3", "2/3", 0.1335], ["O", "6g", 0.0807, 0.366, 0.3607]], "relaxed_in": "r²SCAN", "before_relaxation": {"source": "a calculated one from the Open Quantum Materials Database", "left_out_as_compressed": true, "compared_with": "the relaxed cell, which is over 3% larger"}}, "values": {"formation_energy_eV_per_atom": -2.694, "energy_above_hull_meV_per_atom": 12, "cohesive_energy_eV_per_atom": 5.57, "band_gap_eV": 1.22, "gap_is_direct": false, "least_direct_gap_eV": 1.3, "density_g_per_cm3": 4.4, "volume_Å3_per_atom": 17.62, "magnetic_order": "ferromagnetic", "kind_of_order_is_decided_in_this_method": false, "net_moment_μB_per_formula_unit": 2.0, "formation_energy_with_spin_orbit_eV_per_atom": -2.705, "band_gap_with_spin_orbit_eV": 0.95, "dimensions_of_bonding": 3, "is_polar": false, "nearest_neighbours_Å": {"P–O": 1.48, "Np–O": 2.14, "Cs–O": 3.22}, "neighbours": {"Cs": "12 O (6 at 3.22 and 6 at 3.74 Å)", "Np": "6 O at 2.14 Å [NpO₆ octahedron]", "P": "4 O (1 at 1.48 and 3 at 1.57 Å)", "O1": "1 P at 1.48 Å and 3 Cs at 3.22 Å", "O2": "1 P at 1.57 Å, 1 Np at 2.14 Å and 1 Cs at 3.74 Å"}, "shortest_distances_of_other_pairs_Å": {"Cs–P": 4.02}, "lowest_mixture_of_other_formulas": [{"formula": "NpO(PO4)", "space_group": "P-1", "share_of_atoms": 0.583, "formation_energy_eV_per_atom": -2.887, "structure_is_by_analogy": true}, {"formula": "CsPO3", "space_group": "P2_1/c", "share_of_atoms": 0.417, "formation_energy_eV_per_atom": -2.452, "structure_is_from": "the Materials Project"}], "energy_above_that_mixture_meV_per_atom": 12}, "notes_on_the_results": {"notes": ["DFT reaches this structure both by itself and after a learned potential has taken the relaxation's first steps. No distortion of lower symmetry was looked for, except any that an order of spins or orbitals brings, so the crystal may be unstable against one.", "Through its 6 O, Np shares corners with 6 P. Through its 4 O, P shares corners with 3 Np. That count leaves out Cs.", "The magnetic order is undecided, since the lowest states are too close to rank with confidence.", "The band gap is indirect, from Γ to L. Both edges of the gap belong to the majority spin. The least direct gap within one spin lies at L. r²SCAN puts the filled 5f levels of neptunium too high and the empty ones too low, so the real gap may be much wider than r²SCAN's, as it was by 1.5 to 2 eV in our tests of three dioxides.", "A run with spin–orbit coupling can settle in several states, so it was started both afresh and from the saved density of a run without the coupling. The start from the density gives the values with the coupling, since it ended 189 meV per Np atom below the fresh start, which had a gap of 0.13 eV. These starts can't rule out a still lower state. Each run that read the density was on the DFT code, and its time includes a repeat of the run that saved it."]}, "run_times": {"relaxation_and_ground_state": ["The learned potential PET-OMat, first guess at the structure, which DFT may not use (12 atoms): 8 s on 4 vCPUs (AMD EPYC).", "r²SCAN single point, 6 runs (12 atoms): from 7 s (48 k-points, light settings) to 34 s (144 k-points, spin-polarised, light settings) on 4 vCPUs (Intel Xeon), summing to 2.4 min.", "r²SCAN single point, 12 runs (spin-polarised): from 12 s (12 atoms, 196 k-points) to 3.1 min (48 atoms, 36 k-points, light settings) on 16 vCPUs, summing to 8.5 min.", "r²SCAN relaxation, 2 runs (12 atoms, spin-polarised): 28 s (36 k-points, 5 steps) and 1.9 min (96 k-points, 12 steps) on 16 vCPUs (Intel Xeon).", "r²SCAN single point with band energies, 2 runs (12 atoms, 196 k-points, spin-polarised): 12 s (bands at 26 k-points) and 23 s (bands at 54 k-points) on 16 vCPUs (Intel Xeon).", "r²SCAN single point with band energies (12 atoms, 36 k-points, bands at 13 k-points, spin-polarised): 24 s on 4 vCPUs (Intel Xeon).", "r²SCAN+SOC single point with band energies, 2 runs (12 atoms, 36 k-points): 64 s (bands at 13 k-points) and 1.9 min (with a search for the band edges over many further k-points) on 16 vCPUs (Intel Xeon).", "r²SCAN+SOC single point with band energies, 2 runs (12 atoms, 36 k-points): 99 s (bands at 13 k-points) and 7.4 min (with a search for the band edges over many further k-points) on 4 vCPUs (Intel Xeon).", "Together these used 4.7 vCPU-hours."]}}